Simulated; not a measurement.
{"step": "SiH3* → SiH2* + H*", "face": "Mo(321)", "about": "Part of a network of reactions for the thermal atomic layer deposition of Mo on itself. The slab was cut from the crystal at rev-vdW-DF2's lattice (a = 3.149 Å), and is 8.2 Å thick, with its lowest 45% of atoms held. It has narrow (110) terraces, between close-packed steps. In rev-vdW-DF2's tests of this slab with Cl, CO and an adatom, a finer k-mesh than the energies' moved an energy of adsorption by up to 0.02 eV (0.9%), a wider cell (where the site was the same) by 0.010 eV (0.5%), and more held layers by 0.007 eV (0.4%), where the percentages are of those energies' mean size.", "method": "Plane-wave PAW DFT in our DFT code. rev-vdW-DF2 made the structures and vibrations, from starts that learned potentials proposed, and r²SCAN+rVV10, optB88-vdW and RPBE are single points on those structures. optB88-vdW is close kin to rev-vdW-DF2, so their agreement shows little, and RPBE has no dispersion, so it binds large fragments too weakly. A star marks what is adsorbed. Each fragment is alone in its cell on a clean face, where a film that grows is crowded and rough. Energies are electronic, with no zero-point energy unless they say so. The slab is Mo66, with its lowest 30 atoms held, in a cell of 1.11 nm² by 25 Å, with a dipole correction. Its k-mesh is 2×2 shifted for structures and 3×3 for energies, which are extrapolated from a Gaussian smearing of 0.2 eV. Each energy had a search for lower electronic states. rev-vdW-DF2's also tested for a magnet, and the other methods have spin only where it found one. Wavenumbers are with the slab held still, so by the reduced mass the stretch of a bond to one of its atoms is too low, by up to about half where that atom is much the lighter. Reactants and products are each at their lowest found, and apart, from runs that aren't among those timed here. Atoms count as bonded within 1.22 times the sum of their covalent radii plus 0.1 Å, and hollows of different stacking aren't told apart.", "search": "The learned potential PET-MAD began 18 scans and 40 guesses with the bonds half made, and refined the lowest, which it also tried at 24 other places. Another learned potential climbed from 32 copies of the lowest tops. DFT tried 2 of the lowest paths, and a lower one may exist. Moves between sites and conformers are taken to be faster than the step. One calculator jumped between all these structures, which is the likely cause of any warning on its trajectory's energy.", "known_errors": ["Against 15 barriers of small molecules on Ru, Rh, Ir and NiAl, derived from measurements (three are those of functionals that match molecular beams, one of them RPBE), the mean absolute error was 0.41 eV (46% of the mean size) in rev-vdW-DF2, 0.50 (55%) in r²SCAN+rVV10, 0.35 (39%) in optB88-vdW and 0.16 (18%) in RPBE. On average rev-vdW-DF2 put the 7 from the gas 0.56 eV (77%) too low, the 5 splittings on the surface 0.29 eV (31%) too low and the 3 recombinations 0.28 eV (22%) too high. In rev-vdW-DF2, 29 differences between them of over 0.2 eV (0.87 on average) were 58% off, and 86% had the right sign. So rev-vdW-DF2 missed our pass mark (0.2 eV and 25%, with differences under 50% off and 85% right in sign). RPBE met it. Trends between faces are barely tested. No measured case had a halogen, a precursor or a large ligand, or was on Mo or a silicide.", "A random 162 steps were searched again on PET-MAD alone, about three times as hard and from another seed. In rev-vdW-DF2 its top was over 0.1 eV lower (about 14% of a typical barrier) in 24, and that much higher in 11. Only 10 of the lower ones were converged saddles that lead to the products, and those were at most 0.5 eV lower.", "As a test of the program alone, VASP made r²SCAN+rVV10 single points on the same structures for 1099 steps of smaller fragments without spin. Its barriers differed from our DFT code's by a mean 0.004 eV (0.6% of their mean size), and by at most 0.03."], "outcome": "The top is a saddle that was converged on DFT's forces, with a negative curvature along its mode. DFT relaxations from its two sides gave the structures before and after it. Those could stop at 0.05 eV/Å, so either may be a shelf and no true minimum.", "top_above_the_reactants_eV": {"rev-vdW-DF2": 0.09, "r²SCAN+rVV10": 0.09, "optB88-vdW": 0.11, "RPBE": 0.09, "range": "0.02 eV, of values near zero (0.02 eV without RPBE)"}, "reaction_energy_eV": {"rev-vdW-DF2": -0.46, "r²SCAN+rVV10": -0.52, "optB88-vdW": -0.45, "RPBE": -0.48, "range": "0.07 eV, 15% of their mean size (0.07 eV without RPBE)", "signs": "agree"}, "rates": {"about": "By transition-state theory, at kT/h over the highest in free energy of the top and the two sides, with no tunnelling, diffusion or count of equivalent paths. Where two fragments meet, a constant is per site, and is to be multiplied by both coverages. The adsorbate's atoms vibrate harmonically on a rigid slab, with imaginary modes and those under 50 cm⁻¹ raised to that, which understates the entropy of what is loosely bound.", "°C": [200, 300, 400], "forward": {"rev-vdW-DF2_zero_point_change_to_the_top_eV": -0.07, "rev-vdW-DF2_prefactor_over_the_top_at_300_°C_per_s": "1.3e+13", "log10_rate_constant_per_s": {"rev-vdW-DF2": [12.8, 12.9, 13.0], "r²SCAN+rVV10": [12.8, 12.9, 13.0], "optB88-vdW": [12.6, 12.7, 12.8], "RPBE": [12.8, 12.9, 13.0], "range": [0.2, 0.2, 0.2], "range_without_RPBE": [0.2, 0.2, 0.2]}}, "backward": {"rev-vdW-DF2_zero_point_change_to_the_top_eV": -0.03, "rev-vdW-DF2_prefactor_over_the_top_at_300_°C_per_s": "6.4e+12", "log10_rate_constant_per_s": {"rev-vdW-DF2": [7.3, 8.3, 9.0], "r²SCAN+rVV10": [6.6, 7.7, 8.5], "optB88-vdW": [7.1, 8.2, 8.9], "RPBE": [7.0, 8.0, 8.8], "range": [0.7, 0.6, 0.5], "range_without_RPBE": [0.7, 0.6, 0.5]}}}, "in_rev-vdW-DF2": {"apart": {"SiH3*": "Si to 6 Mo; H to 1 Mo (×2)", "H*": "H to 2 Mo", "SiH2*": "Si to 6 Mo; H to 1 Mo"}, "along_the_path": {"before": {"eV_against_the_top_on_the_structures_mesh": -0.09, "parting_Si1–H3_Å": 1.7, "bonded": "Si to 6 Mo; H to 1 Mo (×2)"}, "top": {"eV_against_the_top_on_the_structures_mesh": 0.0, "parting_Si1–H3_Å": 2.03, "bonded": "Si to 6 Mo; H to 1 Mo (×2)"}, "after": {"eV_against_the_top_on_the_structures_mesh": -0.38, "parting_Si1–H3_Å": 3.42, "bonded": "Si to 6 Mo; H to 1 Mo; H to 3 Mo"}}, "at_the_top": {"bonds_to_the_slab_Å": {"Si1–Mo(s)": [2.55, 2.59, 2.63, 2.96, 3.15, 3.16], "H2–Mo(s)": [1.86], "H3–Mo(s)": [1.81]}, "own_bonds_Å": {"Si1–H2": 1.72, "Si1–H4": 1.5}, "bader_charge_e": -0.68, "bader_charges_e": {"Si1": 0.86, "H2": -0.55, "H3": -0.37, "H4": -0.63}, "work_function_eV": {"clean": 4.45, "with_it": 4.53}, "d_band_centre_of_the_bonded_atoms_when_clean_eV": -0.2, "largest_move_of_a_slab_atom_Å": 0.11, "wavenumbers_cm-1": "570i 156 225 295 388 408 523 635 1025 1428 1556 2059", "structure_Å": "Si1 0.00 0.00 0.81; H2 0.00 -1.60 1.46; H3 2.02 -0.18 0.84; H4 -0.14 0.58 2.19; Mo(s) -1.03 0.36 -1.49; Mo(s) 0.99 -1.55 -1.50; Mo(s) 1.96 0.86 -0.64; Mo(s) -0.05 2.77 -0.71; Mo(s) -3.02 -0.43 0.02; Mo(s) -0.96 -2.32 0.04"}}, "run_times": ["a search for a fragment's poses with the learned potential PET-MAD (70 atoms): 117 s on 16 vCPUs (AMD EPYC).", "a search for a step's saddles with the learned potential PET-MAD (70 atoms): 630 s on 16 vCPUs (Intel Xeon).", "rev-vdW-DF2 search for a saddle and its ends in our DFT code, with the learned potential PET-MAD choosing the steps (70 atoms): 541 s on 16 vCPUs (AMD EPYC).", "rev-vdW-DF2 relaxation of a slab in our DFT code (66 atoms): 29 s on 16 vCPUs (AMD EPYC).", "rev-vdW-DF2 single point on a slab in our DFT code, with a search for lower electronic states, 3 runs (66 to 70 atoms): 16 to 459 s each on 16 vCPUs (AMD EPYC, Intel Xeon).", "r²SCAN+rVV10 single point on a slab in our DFT code, with a search for lower electronic states, 2 runs (66 to 70 atoms): 117 to 237 s each on 16 vCPUs (AMD EPYC, Intel Xeon).", "optB88-vdW single point on a slab in our DFT code, with a search for lower electronic states, 2 runs (66 to 70 atoms): 36 to 89 s each on 16 vCPUs (AMD EPYC, Intel Xeon).", "RPBE single point on a slab in our DFT code, with a search for lower electronic states, 2 runs (66 to 70 atoms): 34 to 42 s each on 16 vCPUs (AMD EPYC).", "searches for saddles and their ends with a learned potential, and not DFT (70 atoms): 7 s on one shared H100.", "rev-vdW-DF2 force constants of an adsorbate by finite differences in our DFT code (70 atoms): 490 s on 16 vCPUs (Intel Xeon)."]}